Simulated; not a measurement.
{"formula": "V5W4Ru", "space_group": "P4/mmm", "property": "Bader charges", "method": {"name": "r²SCAN, with Bader's analysis of the density", "program": "our DFT code", "known_error": "In our tests on over 100 crystals, our DFT code's and VASP's mean charges of an element differed by 0.01 e in the median, and by about 0.3 e at most, in perchlorates, where our DFT code's match a calculation with all the electrons."}, "notes": ["Sites are numbered by element in the order of the structure's list, and are given only where an element's atoms differ by 0.05 e or more.", "A Bader charge is not an oxidation state: in a salt it's usually smaller, and in an alloy it also counts how the atoms share the space.", "Our own script averages the atoms' charges, and gives any maximum of the density on a bond between two like atoms of a non-metal or metalloid to those atoms.", "Electrons between the atoms, as in an electride, count as an atom's unless the density has a maximum there.", "The values leave out spin–orbit coupling."], "values": {"mean_charges_e": {"V": 0.81, "W": -0.72, "Ru": -1.17}, "charges_of_unlike_sites_e": {"V1": 0.74, "V2": 0.75, "V3": 0.91}, "mean_basin_volumes_Å3": {"V": 10.0, "W": 18.5, "Ru": 18.3}}, "structure": {"cell": {"a": 3.047, "c": 15.311}, "sites": [["V", "1a", 0, 0, 0], ["V", "2g", 0, 0, 0.2023], ["V", "2g", 0, 0, 0.4019], ["W", "2h", 0.5, 0.5, 0.1007], ["W", "2h", 0.5, 0.5, 0.3024], ["Ru", "1d", 0.5, 0.5, 0.5]], "relaxed_in": "r²SCAN", "starting_structure": "a calculated one from the Alexandria database"}, "ground_state": {"method": "r²SCAN", "program": "our DFT code", "energy_above_hull_meV_per_atom": 32, "magnetic_order": "none"}, "run_times": {"this_property": ["Our DFT code, r²SCAN single point with Bader charges (10 atoms, 676 k-points): 43 s on 4 vCPUs (Intel Xeon)."]}}